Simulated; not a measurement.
{"formula": "CsKSiTe2S", "space_group": "P-1", "property": "electric field gradients and quadrupole couplings", "method": {"name": "r²SCAN+rVV10", "program": "dft", "known_error": "In our tests on 74 crystals, 83 quadrupole couplings of various elements lay typically 10% from the measured ones, and within 25% four times in five, though small ones can be far off."}, "notes": ["The gradients are for atoms at rest. Vzz is the tensor's principal value of largest size. A coupling is the size of eQVzz/h, for the isotope's tabulated quadrupole moment Q (Stone, IAEA, INDC(NDS)-0833, 2021). A site's number counts its element's sites in the structure's order.", "Spin–orbit coupling is left out, which can move the gradients at and beside Te. In our tests it moved some heavy elements' by next to nothing, and Bi's in Bi₂Se₃ by over half.", "The remaining notes are on the crystal's structure and ground state.", "The gap in r²SCAN+rVV10 is typically 20 to 30% too narrow, by our tests.", "With spin–orbit coupling a gap in r²SCAN+rVV10 is usually too narrow, so it needn't be nearer the real one than the gap without."], "caution": "Some of these results are doubtful; see the notes after them.", "values": {"sites": {"Cs": {"Vzz_1e21_V_per_m2": -6.05, "asymmetry": 0.59, "isotope": "133Cs", "quadrupole_coupling_size_MHz": 0.502, "highest_NQR_line_MHz": 0.104}, "K": {"Vzz_1e21_V_per_m2": 0.66, "asymmetry": 0.74, "Vzz_axis": "at 52° to its shortest bond (to S)", "isotope": "39K", "quadrupole_coupling_size_MHz": 0.96, "highest_NQR_line_MHz": 0.522}, "Si": {"Vzz_1e21_V_per_m2": -2.31, "asymmetry": 0.95}, "Te1": {"Vzz_1e21_V_per_m2": 52.0, "asymmetry": 0.21}, "Te2": {"Vzz_1e21_V_per_m2": 52.2, "asymmetry": 0.06}, "S": {"Vzz_1e21_V_per_m2": -13.2, "asymmetry": 0.53, "isotope": "33S", "quadrupole_coupling_size_MHz": 22.2, "highest_NQR_line_MHz": 11.6}}}, "structure": {"cell": {"a": 7.402, "b": 8.108, "c": 8.88, "alpha": 80.76, "beta": 75.54, "gamma": 62.22}, "sites": [["Cs", "2i", 0.2521, 0.3603, 0.1642], ["K", "2i", 0.3485, 0.8048, 0.3868], ["Si", "2i", 0.1175, 0.9488, 0.8377], ["Te", "2i", 0.1535, 0.1797, 0.6322], ["Te", "2i", 0.2753, 0.6243, 0.761], ["S", "2i", 0.2113, 0.9666, 0.0488]], "relaxed_in": "r²SCAN+rVV10", "starting_structure": "a calculated one from the Open Quantum Materials Database"}, "ground_state": {"method": "r²SCAN+rVV10", "program": "dft", "energy_above_hull_meV_per_atom": 18, "magnetic_order": "none"}, "notes_on_the_results": {"notes": ["Where the asymmetry is near 1, Vzz's sign and axis say little.", "The remaining notes are on the crystal's structure and ground state.", "Started from a learned potential's guess instead, DFT relaxes the crystal into another form, with space group P-1 and 38.72 Å³ per atom, which is 4 meV per atom lower."]}, "run_times": {"this_property": ["r²SCAN+rVV10 single point with electric field gradients (12 atoms, 90 k-points): 14 s on 16 vCPUs (Intel Xeon)."]}}